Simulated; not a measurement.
{"formula": "LaMg2H7", "space_group": "P4_12_12", "property": "band gap under pressure", "method": {"name": "r²SCAN, from cells of slightly less and more volume with the shape and atoms relaxed, at 0 K", "program": "dft", "known_error": "In our tests of r²SCAN on nine mostly stiff crystals without moments, the gap's dE/d ln V was on average 1.0 eV from the measured one and its dE/dP 7 meV per GPa, though a soft crystal's error per GPa can be many times that."}, "notes": ["The remaining notes are on the crystal's structure and ground state.", "The gap in r²SCAN is typically 20 to 30% too narrow, by our tests."], "caution": "Some of these results are doubtful; see the notes after them.", "values": {"gap_slope_with_pressure_meV_per_GPa": 10.7, "gap_slope_with_log_volume_eV": -0.72, "least_direct_gap_slope_with_log_volume_eV": -0.89, "hydrostatic_bulk_modulus_GPa": 67.3}, "structure": {"cell": {"a": 6.334, "c": 9.542}, "sites": [["La", "4a", 0.2285, 0.2285, 0], ["Mg", "8b", 0.023, 0.7375, 0.8993], ["H", "4a", 0.7404, 0.7404, 0], ["H", "8b", 0.0337, 0.9684, 0.3793], ["H", "8b", 0.0635, 0.434, 0.8229], ["H", "8b", 0.1655, 0.699, 0.5059]], "relaxed_in": "r²SCAN", "starting_structure": "a calculated one from the Materials Project"}, "ground_state": {"method": "r²SCAN", "program": "dft", "energy_above_hull_meV_per_atom": 0, "band_gap_eV": 2.99, "magnetic_order": "none"}, "notes_on_the_results": {"notes": ["With 2% less and more volume (steps of 0.02 in ln V), and the shape and atoms relaxed, the pressure changes by +1.40 and −1.29 GPa, which is a bulk modulus of 67.3 GPa. Each 1% of volume changes a by 0.31% and c by 0.38%.", "The r²SCAN gap changes by +14 meV when squeezed and by −14 meV when stretched, so dE/d ln V is −0.72 eV and dE/dP is 10.7 meV per GPa.", "The least direct gap changes by +18 meV when squeezed and by −18 meV when stretched, so its dE/d ln V is −0.89 eV and its dE/dP is 13.2 meV per GPa.", "A slope of under 1 eV in the volume is within the method's error, so even its sign is unsure."]}, "run_times": {"this_property": ["r²SCAN relaxation in a fixed cell, 5 runs (40 atoms, 100 k-points): from 17 s (2 steps) to 25 s (4 steps) on 16 vCPUs (AMD EPYC), summing to 1.7 min.", "r²SCAN single point with band energies, 3 runs (40 atoms, 36 k-points, bands at 50 k-points): 16 to 19 s each on 16 vCPUs (AMD EPYC), summing to 53 s.", "Together these used 42 vCPU-minutes."]}}